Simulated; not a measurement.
{"formula": "Ca2Ag2USe6", "space_group": "C2/m", "property": "orbital make-up of the electronic states", "method": {"name": "r²SCAN+rVV10, with Löwdin's projections of the states", "program": "our DFT code", "known_error": "In our tests on 61 crystals, our DFT code and VASP agreed within 0.05 eV on a centre and 1 point on a share nine times in ten, but another choice of orbitals often changes a share by 10 to 60% of itself, and typically moves a centre by 0.1 eV, or by 0.3 for an early metal's d and 0.7 for a metal's p."}, "notes": ["Our DFT code projects the states on free atoms' orbitals, made orthogonal by Löwdin's method, and our own script averages over energy, so counts and shares are approximate.", "A shell's centre is the mean energy of the middle 80% of its filled states, over all its element's atoms, and its marks are the means around their 10% and 90% points. Its count includes its share of the bonds, so a formally empty shell has one too.", "Energies are from the valence-band top, and states are counted down to −12 eV, or −17 for U 6d and Se 4p. A shell may have gaps between its marks, so its centre is a mean and needn't be a level. Weight in a distant band can pull a mark far out, and the centre too.", "In reality the 5f states of U are much changed by spin–orbit coupling and by correlation, which are left out, so their figures are only a rough guide.", "The shares of the highest filled and the lowest empty state are means over any states that are degenerate with them. Those within 0.3 eV can differ, since a flatter band nearby can outweigh that state.", "The rest of the states lies in shells that aren't named, such as most elements' outer s, or in no orbital, as between the atoms. Most metals' empty p shells aren't projected on, so their neighbours' counts and shares take in part of that weight.", "The empty d shell of Ca is projected on for the shares, and not for the counts.", "The d shells of Ca and U are wide enough to take in part of the neighbours' states, so their weight in the filled states can be too high.", "These states are calculated without spin–orbit coupling, which would split Se 4p, and could mix or swap the make-up of the band edges.", "The remaining notes are on the crystal's structure and ground state.", "The ground state's two gaps alone don't show whether spin–orbit coupling has inverted the bands.", "r²SCAN+rVV10 puts Cu's and Ag's filled d levels too high, so such a compound's gap is typically 0.6 to 1.1 eV too narrow, and can close.", "With spin–orbit coupling a gap in r²SCAN+rVV10 is usually too narrow, unless the bands are inverted, so it needn't be nearer the real one than the gap without."], "values": {"filled_shells": {"Ag 4d": {"electrons_per_atom": 9.8, "centre_eV": -3.7, "lower_mark_eV": -4.6, "upper_mark_eV": -1.8}, "U 6d": {"electrons_per_atom": 2.9, "centre_eV": null, "lower_mark_eV": null, "upper_mark_eV": -2.0}, "U 5f": {"electrons_per_atom": 2.8, "centre_eV": -1.34, "lower_mark_eV": -2.3, "upper_mark_eV": -0.8}, "Se 4p": {"electrons_per_atom": 4.7, "centre_eV": -2.29, "lower_mark_eV": -4.3, "upper_mark_eV": -0.9}}, "shares_within_0.3_eV_of_the_valence_band_top_percent": {"Se 4p": 67, "Ag 4d": 17, "U 5f": 7, "Ca 3d": 4, "U 6d": 1, "the rest": 5}, "shares_within_0.3_eV_of_the_conduction_band_bottom_percent": {"U 5f": 97, "Se 4p": 1, "Ag 4d": 1}, "shares_of_the_highest_filled_state_percent": {"Se 4p": 78, "Ag 4d": 16, "U 6d": 1, "the rest": 5}, "shares_of_the_lowest_empty_state_percent": {"U 5f": 98, "Ca 3d": 1, "the rest": 1}}, "structure": {"cell": {"a": 7.299, "b": 12.544, "c": 6.58, "beta": 103.4}, "sites": [["Ag", "4g", 0, 0.121, 0], ["Ca", "4h", 0, 0.3301, 0.5], ["U", "2c", 0, 0, 0.5], ["Se", "4i", 0.2665, 0, 0.2733], ["Se", "8j", 0.2095, 0.1553, 0.7379]], "relaxed_in": "r²SCAN+rVV10", "starting_structure": "a calculated one from the Alexandria database"}, "ground_state": {"method": "r²SCAN+rVV10", "program": "our DFT code", "energy_above_hull_meV_per_atom": 101, "magnetic_order": "none"}, "notes_on_the_results": {"notes": ["Part of U 6d lies far down, among the s bands, which pull its lower mark down to −12.6 eV, and can pull its centre too, which comes out at −4.54 eV, so neither is given as a value."]}, "run_times": {"this_property": ["Our DFT code, r²SCAN+rVV10 single point with density of states, 2 runs (11 atoms, 5×5×5 k-mesh, 9×9×9 k-mesh for the density of states): 53 to 57 s each on 16 vCPUs (Intel Xeon).", "Of these, the runs added for the analysis of the shells (methods run: r²SCAN+rVV10) used 15 vCPU-minutes.", "Of these, the runs added for the analysis of the band edges (methods run: r²SCAN+rVV10) used 14 vCPU-minutes.", "A calculation may also rest on runs that weren't added for it."]}}